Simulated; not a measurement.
{"formula": "ScCoIn5", "space_group": "P4/mmm", "property": "optical response and colour of a metal", "method": {"name": "r²SCAN", "program": "dft", "known_error": "In our tests on 21 metals, its reflectance near 633 nm missed the measured one by 4 percentage points in the median, but by 19 to 28 in copper, TiN and AuAl₂, and in an earlier test by 38 in VN."}, "notes": ["The spectrum is that of independent particles, without local fields or spin–orbit coupling. The free electrons' damping isn't calculated, but taken as 0.1 eV. The transitions between bands are smeared by 0.1 eV, and their lifetimes, which would smooth peaks and dips, are left out.", "A reflectance is a flat surface's at normal incidence, and the colour is that of its mirror reflection in daylight. They and ε are means over polarisations. The film is free-standing and has that mean ε, and the sunlight is AM1.5G. The sphere is far smaller than the wavelength, and a value for a range is a mean over photon energy.", "The lowest plasmon is taken as the first energy at which ε₁ rises through zero with an ε₂ under 2, or under 5 if that zero is sharp. The strongest peak of energy loss can lie far higher. Over 8 eV ε₁ often grazes zero, so the plasmon can be many eV wide, and another zero could have counted. Its energy hasn't been tested against measurement.", "The remaining notes are on the crystal's structure and ground state.", "r²SCAN puts the magnetic metals Cr, Fe and Co too low in energy beside many of their compounds, so one that has been made can seem unstable, most of all where that element is among its competing phases."], "structure": {"cell": {"a": 4.482, "c": 7.296}, "sites": [["Sc", "1a", 0, 0, 0], ["Co", "1b", 0, 0, 0.5], ["In", "1c", 0.5, 0.5, 0], ["In", "4i", 0, 0.5, 0.3019]], "relaxed_in": "r²SCAN", "starting_structure": "a calculated one from the Alexandria database"}, "values": {"unscreened_plasma_energy_of_free_electrons_eV": 4.29, "least_unscreened_plasma_energy_over_polarisations_eV": 3.44, "polarisation_of_plasmon_and_onset": "across c", "lowest_plasmon_eV": 12.43, "interband_onset_eV": null, "reflectance_percent": {"450 nm": 58, "550 nm": 65, "633 nm": 60, "650 nm": 59}, "permittivity_at_633_nm": {"ε1": 6.3, "ε2": 37}, "interband_ε2": {"0.5 eV": 38, "0.75 eV": 29, "1 eV": 29, "1.25 eV": 27, "1.5 eV": 27, "2 eV": 37, "3 eV": 18, "5 eV": 9.0}, "colour_CIELAB": {"L*": 84, "a*": -4, "b*": 4, "C*": 6}, "sunlight_absorbed_by_an_opaque_piece_percent": 40, "daylight_through_a_10_nm_film_percent": 13, "width_of_hyperbolic_range_eV": 0.0, "absorption_of_a_small_sphere_in_water_um2_per_um3": {"400 to 700 nm": 11, "700 to 1350 nm": 4.4}, "mean_interband_ε2_from_800_to_2500_nm": 29}, "ground_state": {"method": "r²SCAN", "program": "dft", "energy_above_hull_meV_per_atom": 2, "magnetic_order": "none"}, "notes_on_the_results": {"notes": ["The free electrons' plasma energy is 4.29 eV (4.7 across c and 3.4 along c). The plasmon is given for light polarised across c, where the crystal conducts best. That polarisation's ε₁ first rises through zero at 1.07 eV, but with an ε₂ of 26 that is too damped to count as a plasmon. The lowest zero that is sharp, or has little loss, is the plasmon at 12.43 eV.", "Up to 8 eV, the mean ε₂ of the transitions between bands has a local peak of 37 at 2.0 eV. For light polarised across c, the ε₂ of the transitions between bands is already over 1 at 0.3 eV, the lowest energy that is looked at, so no onset is given. A clear window, in which it stays under 1 just above the plasmon, is looked for only where the plasmon lies under 5 eV.", "At 633 nm, by axis, ε is 8.5 + 30i across c and 1.8 + 52i along c. Depending on the polarisation, it reflects 56% across c and 67% along c, a contrast of 11 points.", "The absorption of a small sphere of it in water has no strong, clear peak between 0.5 and 5 eV, but rises to 54 μm² per μm³ by 5 eV. The sphere's plasmon needs ε₁ near −3.5 and a small ε₂.", "From 0.55 eV to 1.07 eV, ε₁ is negative for one polarisation and positive for another, and that is the widest of several such stretches. But to count as hyperbolic it has to be larger in size than ε₂ in both, and no such range is 0.05 eV wide. Within that stretch it comes nearest at 0.78 eV, where ε is −11 + 28i across c and 16 + 42i along c."]}, "run_times": {"this_property": ["r²SCAN single point with independent-particle optics (7 atoms, 384 k-points, 192-point k-mesh for the optics, 101 bands, k·p interpolation between the k-points): 56 s on 4 vCPUs (AMD EPYC)."]}}